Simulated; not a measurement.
{"property": "formation energy and charge levels of a defect in a 2D semiconductor or insulator", "host": "monolayer WSe₂ (2H)", "formula": "WSe2", "defect": "an interstitial of Fe inside the layer", "symbol": "Fe_i", "series": ["Interstitials in monolayer WSe₂, with what is put in changing", "Monolayers with Fe as an interstitial, with the host changing"], "method": "Plane-wave PAW DFT in our DFT code, on a free-standing monolayer that repeats only in its plane, with no symmetry and no vibrations. r²SCAN+rVV10 made 112 rough relaxations in a cell of 48 sites at one k-point, from different sites, remade bonds, random moves and net spins, and from the lowest neutral shapes among 120 relaxations in the learned potential PET-MAD and in another. r²SCAN+rVV10 relaxed the lowest few at each charge in the main cell of 108 sites at Γ, and HSE06, which has no dispersion here, relaxed the lowest few of those, and each charge's shape at the next. r²SCAN+rVV10 also tried HSE06's lowest. rev-vdW-DF2 relaxed only r²SCAN+rVV10's lowest, or failing that HSE06's. Each of these three functionals has its own lattice, which is held. Forces were brought under 0.025 eV/Å. The charges from −2 to +2 were tried. The screened hybrid is a single point on HSE06's structure. It is r²SCAN with a share of exact exchange that follows the sheet's calculated screening, from 6% at short range to 100% at long range. Spin–orbit coupling is only in the values that name it, which are single points with any moment along the normal. Each listed charge's lowest state in the main cell was tested by our DFT code's search for lower electronic states. A charged cell is corrected to a lone defect by our own form of the dielectric-slab correction (after Komsa and others, Phys. Rev. X 4, 031044), with r²SCAN+rVV10's static polarisabilities and the far atoms' potentials. VASP 6.6.1 repeated r²SCAN+rVV10's structures as single points.", "lab_check_and_known_error": "This kind missed its lab check for levels, sites and ionisation energies, and passed it for the type of doping. The levels were measured by tunnelling in Mo and W dichalcogenides on substrates, while these sheets are free, and are themselves uncertain by 0.1 to 0.35 eV. With spin–orbit shifts added, HSE06's one-electron levels missed 21 measured depths by 0.30 eV on average (14% of the gap, against a mark of 10%), mostly by being shallower, and ordered 87% of clearly different pairs rightly. Its charge transition levels missed 12 by 0.29 eV (15%), the screened hybrid's by 0.27 (14%), and both ordered only 55% rightly. HSE06 had the measured type of doping in 24 of 26 cases, and the site, shape or spin in 10 of 14, some of them measured on thicker crystals, and two hosts' ionisation energies missed by 3% on average. Before doubtful measurements were set aside those were 25 of 29, 10 of 15 and, for three hosts, 6%. No formation energy was checked against a measurement. In r²SCAN+rVV10, and mostly in Mo and W dichalcogenides, a cell about twice as large moved formation energies and levels by 0.02 eV on average (under 1% of the mean energy or gap), though a shallow carrier's can move by 0.2. In that functional VASP repeated 49 formation energies to 0.02 eV on average (0.7% of their mean size), and 99 levels to under 0.01 eV (0.3% of the gap). In 59 cases from across this kind, a search with three times the starts found an HSE06 state that was over 0.1 eV lower (4% of a typical gap) at 10 of 195 charges, by up to 0.85 eV, though at none in a Mo or W dichalcogenide.", "definitions": "A defect counts as named while its guests stay near their sites and no other atom leaves its own by most of a bond. Other defects of the same atoms, such as swaps, weren't searched in full. Charge transition levels are thermodynamic, between the lowest shapes and spins found at each charge, and include the weakly screened energy of charging a sheet in vacuum. Of the band gaps, only the screened hybrid's and G₀W₀'s have that energy too, so a level just beyond another method's edge (a negative depth) can be inside a free sheet's gap. The screened hybrid's depths can be a few tenths of an eV too large, as its gap is mostly wider than G₀W₀'s and lacks spin–orbit coupling. A substrate or a dielectric would narrow the gap, and make donors and acceptors shallower. A carrier spreads over the cell if its mean weight on the outer half of the atoms is over 60% of that on all. A charge that is only such a carrier isn't counted, and a method that doesn't hold a charge has no value for its levels. A defect that is positive at mid-gap acts as a donor, and one that is negative as an acceptor, while a neutral one may still be a deep trap. There two charges are given where a level lies within 0.1 eV, and a neutral defect's spread carrier counts as given up. The screening length is 2π times the in-plane polarisability. One-electron levels are Kohn–Sham eigenvalues above that method's valence band, aligned by the far atoms with no charge correction. They're among the ten bands on either side of the last filled one, less those that spread over the cell. Without spin or spin–orbit coupling each holds two electrons. HSE06's solid reservoirs have r²SCAN+rVV10's cells, which are scaled to its own minimum unless they hold layers, chains or molecules. In a limit that is rich in one of the host's elements, the monolayer sets the other's, and no further compound is considered. A method in which the monolayer is unstable against its elements has no such limits. Heights count from the bent sheet, and nearest atoms are in Å from the defect's middle, with z along the normal. Moments are Hirshfeld's. A small v is a vacancy.", "notes": ["The functionals differ over magnetic metals, and HSE06 suits them least, so formation energies from metallic Fe are less sure, though the levels don't rest on that. In HSE06, r²SCAN+rVV10 and rev-vdW-DF2 that metal has 2.9, 2.6 and 2.1 μB, and a cohesion of 3.3, 4.9 and 5.0 eV an atom.", "In HSE06 and r²SCAN+rVV10 neutral Fe_i is metastable, since the same atoms are lower as another defect, which is described at the end. No barrier between them was calculated, and no other neutral value is of that form.", "Fe_i(0) has another spin within 0.05 eV in HSE06, so its spin is undecided.", "Fe_i(-1) has opposed moments in HSE06, which favours them, so it may be a broken-symmetry stand-in for the true spin state. Its largest moment is 2.2 μB there, and 1.4 in r²SCAN+rVV10.", "In HSE06 the level to the charge -2 lies well inside the conduction band, and isn't listed."], "host_values": {"lattice_constants_Å": {"HSE06": [3.287], "r²SCAN+rVV10": [3.299], "rev-vdW-DF2": [3.304]}, "bonds_in_HSE06_Å": {"W–Se": [2.52]}, "band_gap_eV": {"HSE06": 2.08, "screened hybrid": 2.58, "r²SCAN+rVV10": 1.7, "rev-vdW-DF2": 1.6, "r²SCAN+rVV10 with spin–orbit coupling": 1.41, "G₀W₀ from r²SCAN, on HSE06's structure": 2.35}, "valence_band_from_the_vacuum_eV": {"HSE06": -5.47, "screened hybrid": -5.77, "r²SCAN+rVV10": -5.34, "rev-vdW-DF2": -5.31, "r²SCAN+rVV10 with spin–orbit coupling": -5.09}, "static_screening_length_in_r²SCAN+rVV10_Å": 44.1, "formation_energy_eV_per_formula_unit": {"HSE06": -1.94, "r²SCAN+rVV10": -1.62, "rev-vdW-DF2": -1.48}}, "formation_energy_when_neutral_eV": {"caution": "Some of these results are doubtful; see the notes after them.", "from bcc Fe": {"HSE06": 3.94, "r²SCAN+rVV10": 3.8, "rev-vdW-DF2": 3.55, "r²SCAN+rVV10 in VASP": 3.83}, "notes_on_the_results": {"caution": ["At the charge 0 the same atoms were 0.5 eV lower as another defect, in HSE06, which isn't counted."]}}, "energy_released_as_the_free_neutral_atom_joins_the_sheet_eV": {"HSE06": -0.6, "r²SCAN+rVV10": 1.08, "rev-vdW-DF2": 1.48}, "charge_with_the_Fermi_level_at_mid_gap": {"HSE06": "0", "screened hybrid": "0", "r²SCAN+rVV10": "0", "rev-vdW-DF2": "0"}, "charges_stable_within_the_gap": {"HSE06": [1, 0, -1], "screened hybrid": [1, 0, -1]}, "charge_transition_levels": [{"transition": "(+2/+1)", "caution": "Some of these results are doubtful; see the notes after them.", "from_the_vacuum_eV": {"HSE06": -5.93, "screened hybrid": -5.91, "r²SCAN+rVV10": -5.9, "rev-vdW-DF2": -5.89, "r²SCAN+rVV10 with spin–orbit coupling": -5.84, "r²SCAN+rVV10 in VASP": -5.9}, "above_the_valence_band_eV": {"HSE06": -0.45, "screened hybrid": -0.14, "r²SCAN+rVV10": -0.56, "rev-vdW-DF2": -0.58, "r²SCAN+rVV10 with spin–orbit coupling": -0.75}, "below_the_conduction_band_eV": {"HSE06": 2.53, "screened hybrid": 2.72, "r²SCAN+rVV10": 2.26, "rev-vdW-DF2": 2.18, "r²SCAN+rVV10 with spin–orbit coupling": 2.16}, "notes_on_the_results": {"caution": ["At the charge +1 the same atoms were 0.2 eV lower as another defect, in r²SCAN+rVV10's rough search, which isn't counted."]}}, {"transition": "(+1/0)", "caution": "Some of these results are doubtful; see the notes after them.", "from_the_vacuum_eV": {"HSE06": -4.83, "screened hybrid": -4.83, "r²SCAN+rVV10": -4.8, "rev-vdW-DF2": -4.87, "r²SCAN+rVV10 with spin–orbit coupling": -4.76, "r²SCAN+rVV10 in VASP": -4.79}, "above_the_valence_band_eV": {"HSE06": 0.64, "screened hybrid": 0.94, "r²SCAN+rVV10": 0.55, "rev-vdW-DF2": 0.45, "r²SCAN+rVV10 with spin–orbit coupling": 0.33}, "below_the_conduction_band_eV": {"HSE06": 1.43, "screened hybrid": 1.64, "r²SCAN+rVV10": 1.15, "rev-vdW-DF2": 1.15, "r²SCAN+rVV10 with spin–orbit coupling": 1.09}, "notes_on_the_results": {"caution": ["At the charge +1 the same atoms were 0.2 eV lower as another defect, in r²SCAN+rVV10's rough search, which isn't counted. At the charge 0 the same atoms were 0.5 eV lower as another defect, in HSE06, which isn't counted."]}}, {"transition": "(0/-1)", "caution": "Some of these results are doubtful; see the notes after them.", "from_the_vacuum_eV": {"HSE06": -3.76, "screened hybrid": -3.89, "r²SCAN+rVV10": -4.02, "rev-vdW-DF2": -4.28, "r²SCAN+rVV10 with spin–orbit coupling": -4.0, "r²SCAN+rVV10 in VASP": -4.04}, "above_the_valence_band_eV": {"HSE06": 1.72, "screened hybrid": 1.88, "r²SCAN+rVV10": 1.32, "rev-vdW-DF2": 1.04, "r²SCAN+rVV10 with spin–orbit coupling": 1.09}, "below_the_conduction_band_eV": {"HSE06": 0.36, "screened hybrid": 0.7, "r²SCAN+rVV10": 0.38, "rev-vdW-DF2": 0.56, "r²SCAN+rVV10 with spin–orbit coupling": 0.32}, "notes_on_the_results": {"caution": ["At the charge 0 the same atoms were 0.5 eV lower as another defect, in HSE06, which isn't counted."]}}], "agreement_of_the_methods": "HSE06, r²SCAN+rVV10 and rev-vdW-DF2 agree on the sign of the formation energy from the elements, and span 0.39 eV, or 10% of the largest. HSE06, screened hybrid, r²SCAN+rVV10 and rev-vdW-DF2 agree on its charge at mid-gap. From the vacuum, the 4 functionals' (+2/+1) levels span 0.04 eV, or 2% of HSE06's gap. From the vacuum, the 4 functionals' (+1/0) levels span 0.07 eV, or 3% of HSE06's gap. From the vacuum, the 4 functionals' (0/-1) levels span 0.52 eV, or 25% of HSE06's gap.", "states": [{"charge": 2, "method": "HSE06", "net_spin_μB": 2, "structure": "One Fe lies in the sheet's middle plane, in a hollow, with 3 W at 2.30 Å and 6 Se at 2.50 Å.", "largest_moments_μB": ["Fe 2.27", "W -0.13", "W -0.13", "W -0.13"], "Bader_charges_e": ["Fe +0.36"], "one_electron_levels_in_the_gap_eV": {"HSE06": ["0.71: up, empty, 57% on W, 35% on Se, 8% on Fe", "1.50 (×2): up, empty, 62% on W, 28% on Se, 9% on Fe", "2.00 (×2): up, empty, 62% on W, 37% on Se", "1.04: down, empty, 46% on W, 29% on Se, 25% on Fe", "1.79 (×2): down, empty, 67% on W, 24% on Se, 9% on Fe", "1.83 (×2): down, empty, 49% on W, 28% on Se, 23% on Fe", "2.05 (×2): down, empty, 51% on W, 44% on Se, 5% on Fe"], "r²SCAN+rVV10 with spin–orbit coupling": ["0.24: empty", "0.45: empty", "0.86 (×2): empty", "0.90: empty", "1.00: empty", "1.12: empty", "1.17: empty", "1.38: empty"]}, "charge_correction_eV": 2.96, "nearest_atoms": ["Fe 0.00 0.00 0.00", "W 2.00 -1.15 0.00", "W -2.00 -1.15 0.00", "W 0.00 2.30 0.00", "Se -1.66 0.96 -1.61", "Se -1.66 0.96 1.61", "Se 0.00 -1.91 1.61", "Se 0.00 -1.91 -1.61", "Se 1.66 0.96 1.61", "Se 1.66 0.96 -1.61", "W -3.34 1.93 0.00", "W 3.34 1.93 0.00", "W 0.00 -3.86 0.00"]}, {"charge": 1, "method": "HSE06", "net_spin_μB": 3, "structure": "One Fe lies in the sheet's middle plane, in a hollow, with 3 W at 2.29 Å and 6 Se at 2.51 Å.", "largest_moments_μB": ["Fe 2.34"], "Bader_charges_e": ["Fe +0.36"], "one_electron_levels_in_the_gap_eV": {"HSE06": ["0.38: up, filled, 58% on W, 34% on Se, 8% on Fe", "1.57 (×2): up, empty, 62% on W, 28% on Se, 11% on Fe", "1.35: down, empty, 46% on W, 28% on Se, 26% on Fe", "1.93 (×2): down, empty, 73% on W, 22% on Se, 6% on Fe"], "r²SCAN+rVV10 with spin–orbit coupling": ["0.24: filled", "0.71: empty", "0.96: empty", "1.06: empty", "1.14 (×2): empty", "1.26: empty", "1.29: empty"]}, "charge_correction_eV": 0.75, "nearest_atoms": ["Fe 0.00 0.00 0.00", "W 1.98 -1.14 0.00", "W 0.00 2.29 0.00", "W -1.98 -1.14 0.00", "Se 1.66 0.96 -1.61", "Se 0.00 -1.92 -1.61", "Se -1.66 0.96 -1.61", "Se 1.66 0.96 1.61", "Se -1.66 0.96 1.61", "Se 0.00 -1.92 1.61", "W 3.34 1.93 0.00", "W -3.34 1.93 0.00", "W 0.00 -3.85 0.00"], "next_states_found": [{"higher_by_eV": {"HSE06": 0.2}, "net_spin_μB": 1, "structure": "One Fe lies in the sheet's middle plane, in a hollow, with 3 W at 2.30 Å and 6 Se at 2.50 Å. Its moments are opposed (a broken-symmetry state), so this isn't a true gap between multiplets."}]}, {"charge": 0, "method": "HSE06", "net_spin_μB": 2, "structure": "One Fe lies 0.77 Å from the sheet's middle plane, in a hollow, with 6 Se at 2.30 (×3) and 2.96 (×3) Å and 3 W at 2.33 Å.", "largest_moments_μB": ["Fe 2.06", "W -0.15", "W -0.15", "W -0.15", "Se 0.06", "Se 0.06", "Se 0.06"], "Bader_charges_e": ["Fe +0.27"], "one_electron_levels_in_the_gap_eV": {"HSE06": ["0.22: up, filled, 60% on W, 34% on Se, 7% on Fe", "1.86 (×2): up, empty, 68% on W, 28% on Se", "0.22: down, filled, 46% on W, 33% on Se, 20% on Fe", "1.92 (×2): down, empty, 69% on W, 27% on Se, 5% on Fe"], "r²SCAN+rVV10 with spin–orbit coupling": ["0.14: filled", "0.32: filled", "1.22 (×3): empty", "1.30 (×3): empty"]}, "nearest_atoms": ["Fe 0.00 0.00 -0.91", "Se 1.81 1.04 -1.88", "Se -1.81 1.04 -1.88", "Se 0.00 -2.09 -1.88", "W 1.91 -1.11 -0.18", "W -1.91 -1.11 -0.18", "W 0.00 2.21 -0.18", "Se 1.61 0.93 1.40", "Se -1.61 0.93 1.40", "Se 0.00 -1.86 1.40"], "next_states_found": [{"higher_by_eV": {"HSE06": 0.01}, "net_spin_μB": 2, "structure": "One Fe lies 1.38 Å from the sheet's middle plane, in a hollow, with 3 Se at 2.26 (×2) and 2.36 Å and 3 W at 2.36, 2.50 and 2.59 Å. Of the host's atoms, these have drawn apart: Se–W from 2.52 to 3.44 Å. The sheet bends by 0.2 Å across the cell. Its moments are opposed (a broken-symmetry state), so this isn't a true gap between multiplets."}, {"higher_by_eV": {"HSE06": 0.03}, "net_spin_μB": 4, "structure": "One Fe lies 1.55 Å from the sheet's middle plane, in a hollow, with 3 Se at 2.24 (×2) and 2.27 Å and 3 W at 2.54 (×2) and 2.56 Å. The sheet bends by 0.2 Å across the cell."}]}, {"charge": -1, "method": "HSE06", "net_spin_μB": 1, "structure": "One Fe lies 1.13 Å from the sheet's middle plane, in a hollow, with 3 W at 2.15 and 2.57 (×2) Å and 3 Se at 2.27 (×2) and 2.50 Å. Of the host's atoms, these have drawn apart: Se–W from 2.52 to 3.28 Å and Se–W from 2.52 to 3.29 Å. The sheet bends by 0.1 Å across the cell.", "largest_moments_μB": ["Fe 2.24", "W -0.78", "W -0.12", "W -0.12", "Se -0.05"], "Bader_charges_e": ["Fe +0.24"], "one_electron_levels_in_the_gap_eV": {"HSE06": ["0.27: up, filled, 58% on W, 33% on Se, 8% on Fe", "0.36: down, filled, 41% on Se, 37% on W, 23% on Fe", "0.69: down, filled, 45% on W, 37% on Se, 18% on Fe"], "r²SCAN+rVV10 with spin–orbit coupling": ["0.10: filled", "0.14: filled", "0.35: filled"]}, "charge_correction_eV": 0.75, "nearest_atoms": ["Fe 0.00 0.00 1.25", "W 1.44 -0.83 -0.11", "Se 1.36 1.63 2.06", "Se -0.73 -1.99 2.06", "Se -2.10 1.22 1.85", "W -0.38 2.33 0.25", "W -2.21 -0.84 0.25", "Se -0.47 -1.68 -1.48", "Se 1.22 1.25 -1.48", "Se 2.94 -1.70 1.66", "Se -1.98 1.15 -1.38", "W -0.43 -3.62 0.10", "W 2.92 2.19 0.10"], "next_states_found": [{"higher_by_eV": {"HSE06": 0.3}, "net_spin_μB": 3, "structure": "One Fe lies 0.55 Å from the sheet's middle plane, in a hollow, with 6 Se at 2.33 (×3), 2.76, 2.79 and 2.84 Å and 3 W at 2.34 Å."}, {"higher_by_eV": {"HSE06": 0.46}, "net_spin_μB": 5, "structure": "One Fe lies in the sheet's middle plane, in a hollow, with 3 W at 2.34 Å and 6 Se at 2.49 Å."}]}], "lowest_neutral_shapes_of_the_search": [{"method": "r²SCAN+rVV10, roughly, in the small cell", "above_the_lowest_eV": 0.0, "net_spin_μB": 2, "structure": "One Fe lies 0.38 Å from the sheet's middle plane, in a hollow, with 3 W at 2.30 Å and 6 Se at 2.37 (×3), 2.71 (×2) and 2.73 Å. Of the host's atoms, these have drawn together: W–W from 3.30 to 2.95 Å."}, {"method": "r²SCAN+rVV10, roughly, in the small cell", "above_the_lowest_eV": 0.08, "net_spin_μB": 2, "structure": "One Fe lies 1.19 Å from the sheet's middle plane, in a hollow, with 3 Se at 2.20 and 2.28 (×2) Å and 3 W at 2.33 (×2) and 2.49 Å."}, {"method": "r²SCAN+rVV10, roughly, in the small cell", "above_the_lowest_eV": 0.28, "net_spin_μB": 4, "structure": "One Fe lies 1.45 Å from the sheet's middle plane, in a hollow, with 3 Se at 2.23 (×2) and 2.24 Å and 3 W at 2.49 and 2.52 (×2) Å."}, {"method": "r²SCAN+rVV10, roughly, in the small cell", "above_the_lowest_eV": 0.84, "net_spin_μB": 0, "structure": "One Fe lies 1.30 Å from the sheet's middle plane, in a hollow, with 3 W at 2.09 and 2.66 (×2) Å and 3 Se at 2.21 (×2) and 2.49 Å. Of the host's atoms, these have drawn apart: Se–W from 2.53 to 3.14 Å and Se–W from 2.53 to 3.16 Å."}], "the_same_neutral_atoms_as_another_defect": {"lower_by_eV": {"HSE06": 0.5, "r²SCAN+rVV10": 0.21}, "method": "HSE06", "net_spin_μB": 2, "structure": "One Fe lies 1.03 Å beyond the sheet's outer plane of atoms, in line with a site of W along the normal, with 3 Se at 2.27 Å and 1 W at 2.61 Å."}, "run_times": ["r²SCAN+rVV10 single point in our DFT code (48 atoms): 18 s on 4 vCPUs (AMD EPYC).", "r²SCAN+rVV10 rough relaxations of the search, up to eight in turn, in our DFT code, 24 runs (49 atoms): 119 to 1,502 s each on 4 vCPUs (AMD EPYC).", "relaxations with a learned potential, and not DFT (49 atoms): 11 s on one shared H100.", "relaxations with the learned potential PET-MAD, and not DFT (49 atoms): 158 s on 16 vCPUs (AMD EPYC).", "r²SCAN+rVV10 single point in our DFT code, 7 runs (108 to 109 atoms): 47 to 170 s each on 16 vCPUs (AMD EPYC).", "r²SCAN+rVV10 relaxation in our DFT code, 17 runs (109 atoms): 150 to 816 s each on 16 vCPUs (AMD EPYC).", "HSE06 single point in our DFT code (108 atoms): 14 s on one H200.", "HSE06 relaxation in our DFT code, 19 runs (109 atoms): 14 to 50 s each on one H200.", "HSE06 relaxation in our DFT code (109 atoms): 28 s on one H100.", "r²SCAN+rVV10 search for a lower electronic state in our DFT code, 8 runs (109 atoms): 400 to 724 s each on 16 vCPUs (AMD EPYC, Intel Xeon).", "HSE06 search for a lower electronic state in our DFT code, 6 runs (109 atoms): 44 to 103 s each on one H200.", "screened hybrid single point in our DFT code (108 atoms): 36 s on one H200.", "screened hybrid single point with a search for a lower electronic state in our DFT code, 5 runs (109 atoms): 61 to 161 s each on one H200.", "rev-vdW-DF2 single point in our DFT code (108 atoms): 27 s on 16 vCPUs (AMD EPYC).", "rev-vdW-DF2 relaxation with a search for a lower electronic state in our DFT code, 5 runs (109 atoms): 114 to 275 s each on 16 vCPUs (AMD EPYC).", "r²SCAN+rVV10 spin–orbit single point in our DFT code (108 atoms): 15 s on one H200.", "r²SCAN+rVV10 spin–orbit single point with a search for a lower electronic state in our DFT code, 5 runs (109 atoms): 28 to 48 s each on one H200.", "HSE06 search for a lower electronic state in our DFT code (109 atoms): 1,388 s on 32 vCPUs (AMD EPYC)."]}